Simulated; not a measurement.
{"formula": "CsYbI3", "space_group": "Pnma", "property": "relaxed structure and formation energy", "method": {"name": "r²SCAN+rVV10", "program": "our DFT code", "known_error": "On compounds with a large volume per atom in our tests, it missed measured formation enthalpies by 0.06 eV per atom and volumes by 1.7% on average. Its competing phases and elements may have used any of our builds. Put on one zero, their energies agreed within 0.13 meV per atom in nine of ten, but about one magnetic run in fifty ended in another state."}, "notes": ["The values with spin–orbit coupling rest on a further run, with no atom moved. All the others leave it out. In our tests on six compounds, our DFT code and VASP differed by 0.01 eV per atom on average in the coupling's effect on the formation energy.", "The hull is built from a list of measured and predicted phases of these elements, in the same method. Most of those were relaxed by a learned potential and then loosely by DFT, which in a few left the potential's cell as it was.", "A label such as I1 counts that element's sites, in the structure's order.", "The formation energy is relative to bcc Cs, fcc Yb and solid I₂.", "r²SCAN binds trivalent Yb too weakly, by about 0.6 eV for each Yb atom beyond its usual error, and divalent YbCl₂ by 0.4, in our tests against measurement.", "With spin–orbit coupling a gap in r²SCAN+rVV10 is usually too narrow, so it needn't be nearer the real one than the gap without."], "caution": "Some of these results are doubtful; see the notes after them.", "structure": {"cell": {"a": 8.636, "b": 12.192, "c": 8.382}, "sites": [["Cs", "4c", 0.0601, 0.25, 0.4805], ["Yb", "4a", 0, 0, 0], ["I", "4c", 0.5016, 0.25, 0.5598], ["I", "8d", 0.2021, 0.5296, 0.6998]], "relaxed_in": "r²SCAN+rVV10", "before_relaxation": {"source": "a calculated one from the Materials Project", "space_group": "Pnma", "cell": {"a": 8.785, "b": 12.399, "c": 8.571}, "sites": [["Cs", "4c", 0.0499, 0.25, 0.4797], ["Yb", "4a", 0, 0, 0], ["I", "4c", 0.4973, 0.25, 0.5556], ["I", "8d", 0.2071, 0.5275, 0.7053]]}}, "values": {"formation_energy_eV_per_atom": -1.775, "energy_above_hull_meV_per_atom": 18, "cohesive_energy_eV_per_atom": 3.25, "band_gap_eV": 1.34, "gap_is_direct": true, "least_direct_gap_eV": 1.34, "density_g_per_cm3": 5.17, "volume_Å3_per_atom": 44.13, "magnetic_order": "none", "formation_energy_with_spin_orbit_eV_per_atom": -1.734, "band_gap_with_spin_orbit_eV": 0.77, "least_direct_gap_with_spin_orbit_eV": 0.77, "dimensions_of_bonding": 3, "is_polar": false, "nearest_neighbours_Å": {"Yb–I": 3.08, "Cs–I": 3.82}, "neighbours": {"Cs": "9 I at 3.82 to 4.56 Å [1 more I at 4.87 Å]", "Yb": "6 I (2 at 3.08 and 4 at 3.09 Å) [YbI₆ octahedron]", "I1": "2 Yb at 3.09 Å (161° apart) and 3 Cs (1 at 3.87, 1 at 3.89 and 1 at 4.56 Å)", "I2": "2 Yb at 3.08 and 3.09 Å (154° apart) and 3 Cs (1 at 3.82, 1 at 4.06 and 1 at 4.12 Å)"}, "lowest_mixture_of_other_formulas": [{"formula": "Cs4YbI6", "space_group": "R-3c", "share_of_atoms": 0.55, "formation_energy_eV_per_atom": -1.793, "structure_is_by_analogy": true}, {"formula": "YbI2", "space_group": "P-3m1", "share_of_atoms": 0.45, "formation_energy_eV_per_atom": -1.744, "structure_is_from": "the Materials Project"}], "energy_above_that_mixture_meV_per_atom": -4}, "notes_on_the_results": {"notes": ["DFT reaches this structure both by itself and after a learned potential has taken the relaxation's first steps. No distortion of lower symmetry was looked for, except any that an order of spins or orbitals brings, so the crystal may be unstable against one.", "Through its 6 I, Yb shares corners with 6 Yb (Yb–I–Yb 154 to 161°). That count leaves out Cs.", "The crystal lies 18 meV per atom above another structure of this formula, one from our own calculations in space group Pnma too but with its atoms arranged differently. That structure has a formation energy of −1.793 eV per atom and 42.4 Å³ per atom, and is listed with 20 atoms in its primitive cell. On its own mesh of k-points, that structure's gap is 0.9 eV in r²SCAN+rVV10 (a full calculation, which looks between those k-points, may find it up to 1 eV narrower, or closed).", "No moments survive from a start with parallel spins.", "The band gap is direct, at Γ. r²SCAN puts ytterbium's filled 4f states too high, so the real gap may be much wider than r²SCAN's.", "Its band edges weren't searched for again with spin–orbit coupling, so its gap with that may be too wide."]}, "run_times": {"relaxation_and_ground_state": ["Our DFT code, r²SCAN+rVV10 single point, 2 runs (20 atoms, 18 k-points, spin-polarised): 20 to 22 s each on 16 vCPUs (AMD EPYC).", "Our DFT code, r²SCAN+rVV10 single point (20 atoms, 8 k-points): 24 s on 4 vCPUs (AMD EPYC).", "Our DFT code, r²SCAN+rVV10 relaxation, 3 runs (20 atoms): from 14 s (8 k-points, 4 steps) to 26 s (18 k-points, 6 steps) on 16 vCPUs (AMD EPYC), summing to 62 s.", "Our DFT code, r²SCAN+rVV10 single point with band energies, 2 runs (20 atoms, 18 k-points): 15 s (bands at 4 k-points) and 33 s (bands at 47 k-points) on 16 vCPUs (AMD EPYC).", "Our DFT code, r²SCAN+rVV10+SOC single point with band energies (20 atoms, 8 k-points, bands at 9 k-points): 40 s on 16 vCPUs (AMD EPYC).", "Together these used 53 vCPU-minutes."]}}